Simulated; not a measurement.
{"formula": "Zr3Ir2AuAl3", "space_group": "P-62m", "property": "Mössbauer parameters", "of": {"nucleus": "197Au"}, "method": {"name": "r²SCAN", "program": "dft", "known_error": "Those of linear gold(I) were 11 to 38% too small, and those of square-planar gold(III) up to 1.9 mm/s off, most of all where the measured one is near zero."}, "notes": ["Spin–orbit coupling is left out, which can move the gradients at and beside Ir and Au. In our tests it moved some heavy elements' by next to nothing, and Bi's in Bi₂Se₃ by over half.", "The line was fitted to shifts from −1.47 to +2.45 mm/s, so one outside that range may be further off."], "values": {"sites": {"Au": {"isomer_shift_mm_per_s": null, "quadrupole_splitting_mm_per_s": 2.62, "Vzz_1e21_V_per_m2": 24.7, "asymmetry": 0, "Vzz_axis": "along c"}}}, "structure": {"cell": {"a": 7.242, "c": 3.513}, "sites": [["Zr", "3f", 0.4041, 0, 0], ["Ir", "2d", "1/3", "2/3", 0.5], ["Au", "1a", 0, 0, 0], ["Al", "3g", 0.7304, 0, 0.5]], "relaxed_in": "r²SCAN", "starting_structure": "a calculated one from the Open Quantum Materials Database"}, "ground_state": {"method": "r²SCAN", "program": "dft", "energy_above_hull_meV_per_atom": 54, "magnetic_order": "none"}, "notes_on_the_results": {"notes": ["The parameters are for atoms at rest. Velocities are for the γ ray of 77.3 keV. The splitting has the sign of eQVzz, for the ground level's tabulated quadrupole moment Q of +547 mb (Stone, IAEA, INDC(NDS)-0833, 2021).", "At Au the isomer shift comes out as +5.83 mm/s.", "By Löwdin's projections in the DFT code, Au's d orbitals hold 9.48 electrons, and dxy + dx²−y² − (dxz + dyz)/2 − dz² is −0.03, with z along the axis of Vzz. These counts move charge from anions to cations, so they compare only between sites with like neighbours, and to about 0.03 electron. A positive imbalance makes Vzz more positive, but uneven p orbitals, which aren't counted, often outweigh it.", "The isomer shift is against a source in Pt, from the density at the nucleus by a straight line that is fitted to the measured shifts of 12 sites. It misses those by nearly a fifth of their range, so the shift isn't given as a value."]}, "run_times": {"this_property": ["r²SCAN single point with electric field gradients (9 atoms, 3,312 k-points): 1.8 min on 4 vCPUs (Intel Xeon).", "r²SCAN single point with electric field gradients on a coarser k-mesh as a check (9 atoms, 1,458 k-points): 39 s on 4 vCPUs (Intel Xeon).", "r²SCAN single point (9 atoms, 686 k-points): 24 s on 4 vCPUs (AMD EPYC).", "Together these used 11 vCPU-minutes."]}}